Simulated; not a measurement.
{"step": "Ta(N(CH3)2)2(NH)* + H* → Ta(N(CH3)2)(NH)* + HN(CH3)2*", "face": "ε-TaN(10-11)", "about": "Part of a network of reactions for the thermal atomic layer deposition of TaN on itself. The slab was cut from the crystal at rev-vdW-DF2's lattice (a = 5.210, c = 2.913 Å), and is 9.2 Å thick, with its lowest 58% of atoms held and N outermost. In rev-vdW-DF2 it had the lowest surface energy of 12 endings with the film's own formula, of 4 low-index faces that aren't polar, each in its smallest cell. In rev-vdW-DF2's tests of this slab with Cl, CO and an adatom, a finer k-mesh than the energies' moved an energy of adsorption by up to 0.02 eV (0.7%), a wider cell (where the site was the same) by 0.006 eV (0.3%), and more held layers by 0.03 eV (1.1%), where the percentages are of those energies' mean size. Vibrations are taken on a rigid slab, so by the reduced mass the stretch of a bond to one of its N, other than H's, can be a quarter or more too low. The film is taken to be this form of the crystal, though it may grow in another, or be amorphous.", "method": "Plane-wave PAW DFT in our DFT code. rev-vdW-DF2 made the structures and vibrations, from starts that learned potentials proposed, and r²SCAN+rVV10, optB88-vdW and RPBE are single points on those structures. optB88-vdW is close kin to rev-vdW-DF2, so their agreement shows little, and RPBE has no dispersion, so it binds large fragments too weakly. A star marks what is adsorbed. Each fragment is alone in its cell on a clean face, where a film that grows is crowded and rough. Energies are electronic, with no zero-point energy unless they say so. The slab is Ta48N48, with its lowest 56 atoms held, in a cell of 1.12 nm² by 27.5 Å, with a dipole correction. Its k-mesh is 2×2 shifted for structures and 3×3 shifted for energies, which are extrapolated from a Gaussian smearing of 0.2 eV. Each energy had a search for lower electronic states. rev-vdW-DF2's also tested for a magnet, and the other methods have spin only where it found one. Wavenumbers are with the slab held still, so by the reduced mass the stretch of a bond to one of its atoms is too low, by up to about half where that atom is much the lighter. Reactants and products are each at their lowest found, and apart, from runs that aren't among those timed here. Atoms count as bonded within 1.22 times the sum of their covalent radii plus 0.1 Å, and hollows of different stacking aren't told apart.", "search": "The learned potential PET-MAD began 18 scans and 40 guesses with the bonds half made, and refined the lowest. Another learned potential climbed from 32 copies of the lowest tops. DFT tried 2 of the lowest paths, and a lower one may exist. Moves between sites and conformers are taken to be faster than the step. One calculator jumped between all these structures, which is the likely cause of any warning on its trajectory's energy.", "known_errors": ["Against 15 barriers of small molecules on Ru, Rh, Ir and NiAl, derived from measurements (three are those of functionals that match molecular beams, one of them RPBE), the mean absolute error was 0.41 eV (46% of the mean size) in rev-vdW-DF2, 0.50 (55%) in r²SCAN+rVV10, 0.35 (39%) in optB88-vdW and 0.16 (18%) in RPBE. On average rev-vdW-DF2 put the 7 from the gas 0.56 eV (77%) too low, the 5 splittings on the surface 0.29 eV (31%) too low and the 3 recombinations 0.28 eV (22%) too high. In rev-vdW-DF2, 29 differences between them of over 0.2 eV (0.87 on average) were 58% off, and 86% had the right sign. So rev-vdW-DF2 missed our pass mark (0.2 eV and 25%, with differences under 50% off and 85% right in sign). RPBE met it. Trends between faces are barely tested. No measured case had a halogen, a precursor or a large ligand, or was on Mo or a silicide.", "In all 26 whole reactions that were checked against tabulated enthalpies (of metal halides, carbonyls and RuO₄), all four methods put the way from the gaseous precursor to the film too far uphill, by a mean 1.6 to 1.9 eV a molecule (47% to 57% of the mean size). Their spread doesn't show this error, and how it's shared among the steps is unknown.", "A random 162 steps were searched again on PET-MAD alone, about three times as hard and from another seed. In rev-vdW-DF2 its top was over 0.1 eV lower (about 14% of a typical barrier) in 24, and that much higher in 11. Only 10 of the lower ones were converged saddles that lead to the products, and those were at most 0.5 eV lower.", "As a test of the program alone, VASP made r²SCAN+rVV10 single points on the same structures for 1099 steps of smaller fragments without spin. Its barriers differed from our DFT code's by a mean 0.004 eV (0.6% of their mean size), and by at most 0.03."], "outcome": "The top is a saddle that was converged on DFT's forces, with a negative curvature along its mode. DFT relaxations from its two sides gave the structures before and after it. Those could stop at 0.05 eV/Å, so either may be a shelf and no true minimum. It's the highest point of a path of several stages, not all of which DFT followed.", "top_above_the_reactants_eV": {"rev-vdW-DF2": 2.45, "r²SCAN+rVV10": 2.6, "optB88-vdW": 2.47, "RPBE": 2.3, "range": "0.30 eV, 12% of their mean size (0.15 eV without RPBE)"}, "reaction_energy_eV": {"rev-vdW-DF2": 1.22, "r²SCAN+rVV10": 1.32, "optB88-vdW": 1.24, "RPBE": 1.18, "range": "0.14 eV, 11% of their mean size (0.10 eV without RPBE)", "signs": "agree"}, "rates": {"about": "By transition-state theory, at kT/h over the highest in free energy of the top and the two sides, with no tunnelling, diffusion or count of equivalent paths. Where two fragments meet, a constant is per site, and is to be multiplied by both coverages. The adsorbate's atoms vibrate harmonically on a rigid slab, with imaginary modes and those under 50 cm⁻¹ raised to that, which understates the entropy of what is loosely bound.", "°C": [200, 300, 400], "forward": {"rev-vdW-DF2_zero_point_change_to_the_top_eV": 0.08, "rev-vdW-DF2_prefactor_over_the_top_at_300_°C_per_s": "5.0e+13", "log10_rate_constant_per_s": {"rev-vdW-DF2": [-13.3, -8.5, -5.2], "r²SCAN+rVV10": [-14.9, -9.9, -6.4], "optB88-vdW": [-13.5, -8.7, -5.3], "RPBE": [-11.7, -7.2, -4.1], "range": [3.2, 2.7, 2.3], "range_without_RPBE": [1.6, 1.4, 1.2]}}, "backward": {"rev-vdW-DF2_zero_point_change_to_the_top_eV": -0.07, "rev-vdW-DF2_prefactor_over_the_top_at_300_°C_per_s": "3.1e+13", "log10_rate_constant_per_s": {"rev-vdW-DF2": [1.1, 3.3, 4.9], "r²SCAN+rVV10": [0.5, 2.8, 4.5], "optB88-vdW": [1.1, 3.3, 4.9], "RPBE": [2.3, 4.3, 5.7], "range": [1.8, 1.5, 1.2], "range_without_RPBE": [0.6, 0.5, 0.4]}}}, "in_rev-vdW-DF2": {"apart": {"Ta(N(CH3)2)2(NH)*": "Ta to 1 N and 4 Ta; N to 1 Ta; N to 2 Ta", "H*": "H to 2 Ta", "Ta(N(CH3)2)(NH)*": "Ta to 1 N and 4 Ta; N to 1 Ta (×2)", "HN(CH3)2*": "N to 1 Ta"}, "along_the_path": {"before": {"eV_against_the_top_on_the_structures_mesh": -0.16, "parting_Ta1–N6_Å": 2.33, "forming_N6–H22_Å": 1.13, "bonded": "Ta to 1 N and 4 Ta; N to 1 Ta; N to 2 Ta; H to 1 Ta"}, "top": {"eV_against_the_top_on_the_structures_mesh": 0.0, "parting_Ta1–N6_Å": 2.84, "forming_N6–H22_Å": 1.05, "bonded": "Ta to 1 N and 4 Ta; N to 1 Ta; N to 2 Ta"}, "after": {"eV_against_the_top_on_the_structures_mesh": -0.59, "parting_Ta1–N6_Å": 3.65, "forming_N6–H22_Å": 1.04, "bonded": "Ta to 1 N and 4 Ta; N to 1 Ta; N to 2 Ta"}}, "at_the_top": {"bonds_to_the_slab_Å": {"Ta1–N(s)": [2.11], "Ta1–Ta(s)": [2.7, 3.0, 3.28, 3.35], "N6–Ta(s)": [2.51], "N20–Ta(s)": [2.2, 2.34]}, "own_bonds_Å": {"C2–N6": 1.48, "N6–C7": 1.48, "Ta1–N15": 1.99, "C11–N15": 1.47, "N15–C16": 1.45, "Ta1–N20": 2.02}, "bader_charge_e": -0.15, "bader_charges_e": {"Ta1": 1.5, "C2": 0.29, "N6": -1.07, "C7": 0.29, "C11": 0.31, "N15": -1.12, "C16": 0.33, "N20": -1.48}, "work_function_eV": {"clean": 4.28, "with_it": 2.78}, "d_band_centre_of_the_bonded_atoms_when_clean_eV": 0.9, "largest_move_of_a_slab_atom_Å": 0.18, "wavenumbers_cm-1": "199i 50 66 69 84 88 94 106 124 146 153 186 192 205 213 237 252 257 303 330 408 424 526 539 661 731 856 924 988 1020 1034 1041 1055 1104 1109 1136 1188 1231 1236 1343 1372 1384 1403 1404 1410 1422 1424 1436 1437 1442 1445 1454 2841 2875 2878 2895 2905 2913 2935 2940 2947 2975 2978 3022 3026 3324", "structure_Å": "Ta1 0.00 0.00 1.26; C2 -0.10 -2.89 2.89; H3 -0.50 -3.61 3.62; H4 0.75 -3.34 2.36; H5 0.25 -1.99 3.43; N6 -1.14 -2.52 1.90; C7 -2.40 -2.06 2.52; H8 -3.16 -1.94 1.74; H9 -2.24 -1.09 3.02; H10 -2.76 -2.79 3.26; C11 1.18 1.69 3.28; H12 1.69 2.62 2.96; H13 0.09 1.89 3.26; H14 1.46 1.46 4.33; N15 1.53 0.57 2.40; C16 2.94 0.27 2.45; H17 3.55 1.15 2.16; H18 3.25 -0.02 3.48; H19 3.17 -0.58 1.78; N20 -1.48 1.33 0.92; H21 -2.20 1.69 1.56; H22 -1.38 -3.43 1.42; Ta(s) 0.81 0.22 -1.30; Ta(s) -2.64 0.22 -0.78; Ta(s) -0.52 2.73 -0.49; Ta(s) -0.53 -2.35 -0.52; N(s) 1.19 -1.36 0.17"}}, "run_times": ["a search for a fragment's poses with the learned potential PET-MAD (117 atoms): 895 s on 16 vCPUs (AMD EPYC).", "a search for a step's saddles with the learned potential PET-MAD (118 atoms): 2,408 s on 16 vCPUs (AMD EPYC).", "rev-vdW-DF2 search for a saddle and its ends in our DFT code, with the learned potential PET-MAD choosing the steps (118 atoms): 9,462 s on 16 vCPUs (Intel Xeon).", "rev-vdW-DF2 relaxation of a slab in our DFT code (96 atoms): 72 s on 16 vCPUs (AMD EPYC).", "rev-vdW-DF2 single point on a slab in our DFT code, with a search for lower electronic states, 3 runs (96 to 118 atoms): 88 to 2,925 s each on 16 vCPUs (AMD EPYC, Intel Xeon).", "r²SCAN+rVV10 single point on a slab in our DFT code, with a search for lower electronic states, 2 runs (96 to 118 atoms): 280 to 575 s each on 16 vCPUs (AMD EPYC).", "optB88-vdW single point on a slab in our DFT code, with a search for lower electronic states, 2 runs (96 to 118 atoms): 127 to 143 s each on 16 vCPUs (AMD EPYC, Intel Xeon).", "RPBE single point on a slab in our DFT code, with a search for lower electronic states, 2 runs (96 to 118 atoms): 103 to 120 s each on 16 vCPUs (Intel Xeon).", "searches for saddles and their ends with a learned potential, and not DFT (118 atoms): 26 s on one shared H100.", "rev-vdW-DF2 force constants of an adsorbate by finite differences in our DFT code, 4 runs (118 atoms): 1,016 to 1,772 s each on 16 vCPUs (AMD EPYC, Intel Xeon)."]}